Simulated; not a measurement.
{"formula": "Au2TeS", "space_group": "Cm", "property": "Seebeck coefficient against doping and temperature", "of": {"carriers": "holes"}, "method": {"name": "Boltzmann equation at a constant relaxation time, on HSE06's bands with spin–orbit coupling, as our own script fitted them to its levels and r²SCAN's", "program": "The DFT code and BoltzTraP2 26.3.1", "known_error": "In our tests on five undoped semimetals at 300 K, it had the wrong sign in two, and missed the measured coefficients by 8 to 79 μV/K, while it gave another, Fe₂VAl, a false gap of about 1 eV. In later tests with the DFT code on ScAs and WSi₂, whose bands overlap by over 1 eV, it had the right signs, and missed their small coefficients by up to 7 μV/K. Our only test on a doped crystal whose bands overlap by over 0.1 eV in r²SCAN was Cu₃SbSe₄, which is really a semiconductor, and there it missed measured coefficients by up to 370 μV/K."}, "notes": ["BoltzTraP2 interpolated the bands from 642 k-points that symmetry leaves distinct, and misses further points near the edges by about 2 meV.", "Each mass is that of one parabolic band with as many holes and the same conductivity or Seebeck coefficient. Those are of the holes alone, and count the undoped crystal's own among them.", "The values without an axis are for grains of all orientations side by side. In so low a symmetry the axes are the conductivity's principal ones, which are found anew at each doping and temperature.", "While one sign of carrier conducts, the coefficient depends on how the relaxation time changes with energy, and not on its length. The second set of values has scattering in proportion to the density of states, which in doped crystals missed measurements by more, nearly always falling short, and sometimes had the wrong sign. Among undoped semimetals it had the measured sign in CoSi, NbP, NbAs, TaAs and ScAs, but on r²SCAN's bands not in Fe₂VAl.", "Doping only moves the Fermi level in the static crystal's bands, which is crude at 10²¹ per cm³. Phonon drag and polarons are left out, and whether the crystal can be so doped or so heated isn't calculated."], "caution": "Some of these results are doubtful; see the notes after them.", "structure": {"cell": {"a": 8.349, "b": 3.752, "c": 6.425, "beta": 106.37}, "sites": [["Au", "2a", 0, 0, 0], ["Au", "2a", 0.5007, 0, 0.5346], ["Te", "2a", 0.6725, 0, 0.2565], ["S", "2a", 0.3514, 0, 0.7906]], "relaxed_in": "r²SCAN+rVV10", "starting_structure": "a calculated one from the Open Quantum Materials Database"}, "values": {"net_doping_per_cm3": [1e+18, 1e+19, 1e+20, 1e+21], "seebeck_coefficient_microvolt_per_K": {"300 K": [-18, -3, 89, 33], "600 K": [-25, -14, 78, 63], "900 K": [-30, -24, 43, 85]}, "seebeck_coefficient_with_scattering_by_density_of_states_microvolt_per_K": {"300 K": [-73, -70, 2, 20], "600 K": [-68, -67, -39, 35], "900 K": [-66, -65, -50, 42]}, "seebeck_coefficient_by_axis_microvolt_per_K": {"best conducting": {"300 K": [-8, 6, 87, 32], "600 K": [-19, -7, 83, 59], "900 K": [-25, -18, 50, 78]}, "second": {"300 K": [-50, -37, 83, 36], "600 K": [-56, -46, 53, 70], "900 K": [-56, -50, 17, 97]}, "third": {"300 K": [105, 121, 114, 27], "600 K": [98, 107, 131, 52], "900 K": [68, 74, 108, 74]}}, "conductivity_over_relaxation_time_1e18_per_ohm_m_s": {"300 K": [5.1, 5.0, 7.4, 55], "600 K": [9.1, 9.0, 10, 54], "900 K": [15, 15, 15, 53]}, "conductivity_over_relaxation_time_by_axis_1e18_per_ohm_m_s": {"best conducting": {"300 K": [7.7, 7.7, 12, 84], "600 K": [13, 13, 15, 81], "900 K": [21, 21, 21, 77]}, "second": {"300 K": [6.4, 6.1, 7.3, 63], "600 K": [12, 12, 12, 63], "900 K": [19, 19, 18, 62]}, "third": {"300 K": [1.0, 1.2, 3.1, 20], "600 K": [2.2, 2.3, 3.7, 19], "900 K": [3.8, 3.9, 4.8, 18]}}, "undoped_seebeck_coefficient_microvolt_per_K": {"300 K": -20, "600 K": -27, "900 K": -31}, "undoped_seebeck_coefficient_with_scattering_by_density_of_states_microvolt_per_K": {"300 K": -73, "600 K": -68, "900 K": -66}, "undoped_seebeck_coefficient_by_axis_microvolt_per_K": {"best conducting": {"300 K": -9, "600 K": -20, "900 K": -25}, "second": {"300 K": -51, "600 K": -57, "900 K": -56}, "third": {"300 K": 103, "600 K": 97, "900 K": 67}}, "undoped_conductivity_over_relaxation_time_1e18_per_ohm_m_s": {"300 K": 5.1, "600 K": 9.2, "900 K": 15}, "undoped_conductivity_over_relaxation_time_by_axis_1e18_per_ohm_m_s": {"best conducting": {"300 K": 7.7, "600 K": 13, "900 K": 21}, "second": {"300 K": 6.5, "600 K": 12, "900 K": 19}, "third": {"300 K": 1.0, "600 K": 2.2, "900 K": 3.8}}, "undoped_carriers_of_each_sign_per_cm3": {"300 K": 2.4e+19, "600 K": 4.8e+19, "900 K": 8.4e+19}, "fermi_level_below_the_valence_band_top_eV": {"300 K": [0.03, 0.04, 0.1, 0.34], "600 K": [0.02, 0.02, 0.08, 0.34], "900 K": [0.0, 0.01, 0.06, 0.32]}, "conductivity_mass_in_electron_masses": {"300 K": [0.39, 0.4, 0.44, 0.51], "600 K": [0.44, 0.44, 0.46, 0.52], "900 K": [0.47, 0.47, 0.48, 0.54]}, "seebeck_mass_in_electron_masses": {"300 K": [0.75, 0.78, 1.0, 1.1], "600 K": [1.0, 1.0, 1.1, 1.1], "900 K": [1.1, 1.1, 1.1, 1.0]}, "highest_power_factor_over_relaxation_time_1e10_W_per_m_K2_s": {"300 K": 9.4, "600 K": 26, "900 K": 40}, "doping_at_that_power_factor_per_cm3": {"300 K": 3e+20, "600 K": 5e+20, "900 K": 7e+20}, "seebeck_coefficient_at_that_power_factor_microvolt_per_K": {"300 K": 77, "600 K": 94, "900 K": 100}, "with_a_coefficient_of_at_least_100_microvolt_per_K": {"highest_power_factor_over_relaxation_time_1e10_W_per_m_K2_s": {"600 K": 26}, "doping_at_that_power_factor_per_cm3": {"600 K": 4e+20}, "seebeck_coefficient_at_that_power_factor_microvolt_per_K": {"600 K": 100}}, "overlap_of_these_bands_eV": 0.09}, "ground_state": {"method": "r²SCAN+rVV10", "program": "dft", "energy_above_hull_meV_per_atom": 25, "magnetic_order": "none"}, "notes_on_the_results": {"notes": ["The bands are r²SCAN's, corrected by a fit to HSE06's own levels at 64 k-points. Near the edges the fit misses a point that is left out of it by about 8 meV, on average.", "The bands have an overlap of 0.09 eV, against an overlap of 0.24 eV in r²SCAN with spin–orbit coupling. A narrow gap or an overlap can change much with the method, and these results with it.", "Within 0.3 eV of their top, the valence bands have maxima at a point near k = (0.77, 0.03, −0.33) (2 valleys, in one spin–orbit branch), at a point near k = (0, 0.06, 0.5) (one valley, in one spin–orbit branch, 0.08 eV lower) and at a point near k = (0.8, 0, −0.35) (2 valleys, in one spin–orbit branch, 0.10 eV lower). Here k is in the reciprocal axes of the conventional cell. Valleys with a barrier of under 15 meV between them count as one. Where the coupling parts the spins, a valley that is named for a point may lie beside it.", "If the real crystal has a gap, even HSE06 may leave it too narrow or closed, since the structure was relaxed without one, which can move the bonds that set it.", "The undoped crystal's own electrons and holes change the coefficient by 10 μV/K or more up to 10²⁰ per cm³ at 300 K, up to 10²⁰ at 600 K and up to 10²⁰ at 900 K, and the second set's often at heavier doping and lower temperature too. Those values, of which some even have their sign reversed, hang on the overlap, and on giving electrons and holes the same relaxation time.", "The undoped values hang on the overlap, and the coefficient above all on the assumption that electrons and holes have the same relaxation time.", "The highest power factor is sought among the dopings of 10¹⁷ to 10²¹ per cm³ that give the coefficient the carriers' own sign, and leave the Fermi level within 0.5 eV of the overlap. At 300 and 600 K its coefficient is under 100 μV/K in size, so the carriers' own conduction of heat would leave a poor thermoelectric.", "The remaining notes are on the crystal's structure and ground state.", "The ground state's bands, in r²SCAN+rVV10, touch or overlap only slightly, and that functional can close a real gap."]}, "run_times": {"this_property": ["r²SCAN single point (4 atoms, 98 k-points): 7 s on 4 vCPUs (AMD EPYC).", "r²SCAN single point (4 atoms, 2,400 k-points): 18 s on 16 vCPUs (AMD EPYC).", "r²SCAN single point with band energies, 2 runs (4 atoms, 480 k-points): 10 s (bands at 614 k-points) and 16 s (bands at 2,054 k-points) on 16 vCPUs (AMD EPYC).", "r²SCAN single point with band energies, 2 runs (4 atoms, 480 k-points): 13 s (bands at 26 k-points) and 13 s (bands at 11 k-points) on 4 vCPUs (AMD EPYC).", "r²SCAN+SOC single point with band energies, 7 runs (4 atoms, 576 k-points): from 17 s (bands at 25 k-points) to 25 s (bands at 125 k-points) on 16 vCPUs (AMD EPYC), summing to 2.6 min.", "Gaussian-process model of a hybrid's correction to the bands, 3 runs: 2 s each on 4 vCPUs (AMD EPYC), summing to 6 s.", "HSE06+SOC single point with band energies, 2 runs (4 atoms, 81 k-points, light settings): 53 s (bands at 22 k-points) and 67 s (bands at 17 k-points) on 16 vCPUs (AMD EPYC).", "BoltzTraP2, band interpolation and Boltzmann transport (4 atoms, 6 bands, 642 irreducible k-points): 12 s on 4 vCPUs (AMD EPYC).", "BoltzTraP2, band interpolation and search for valleys (4 atoms, 6 bands, 642 irreducible k-points): 10 s on 4 vCPUs (AMD EPYC).", "Together these used 89 vCPU-minutes."]}}